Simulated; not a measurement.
{"formula": "Zr4GaC3", "space_group": "P6_3/mmc", "property": "electron–phonon coupling and superconductivity", "method": {"name": "An attempt at harmonic phonons and their coupling to the electrons by linear response in r²SCAN, without spin–orbit coupling", "program": "dft", "known_error": "In our tests, several metals that have been made had an imaginary phonon in PBEsol, and of the 48 that didn't, three had one in r²SCAN."}, "values": {"electron_phonon_coupling_lambda": null, "superconducting_temperature_K": null}, "structure": {"cell": {"a": 3.348, "c": 24.834}, "sites": [["Zr", "4e", 0, 0, 0.159], ["Zr", "4f", "1/3", "2/3", 0.0529], ["Ga", "2c", "1/3", "2/3", 0.25], ["C", "2a", 0, 0, 0], ["C", "4f", "1/3", "2/3", 0.612]], "relaxed_in": "r²SCAN", "starting_structure": "a calculated one, made by putting other elements into a structure from the Materials Project or the Crystallography Open Database and relaxing it with the learned potential PET-OMat"}, "ground_state": {"method": "r²SCAN", "program": "dft", "energy_above_hull_meV_per_atom": 0, "magnetic_order": "none"}, "notes_on_the_results": {"notes": ["No value is given. In r²SCAN it has an imaginary harmonic phonon, of 4.7i meV at q = (0.5, 0, 0) in the reciprocal axes of the cell that is given. The crystal may distort, or be held by its atoms' own motion, or the functional may be wrong. A mode this small can also come from too few k-points. In that phonon, Ga has 94% of the atoms' mean square displacement. That displacement is 95% in the plane of a and b. Of the mean square motion between Ga and its nearest neighbours (Zr), 13% is along the bonds and the rest across them. The run stops at the first phonon past about 2.5i meV, so any that it hadn't reached may be more strongly imaginary."]}, "run_times": {"this_property": ["r²SCAN single point (16 atoms, 49 k-points): 10 s on 4 vCPUs (Intel Xeon Platinum 8488C).", "r²SCAN single point (16 atoms, 450 k-points): 5 s on 16 vCPUs (AMD EPYC).", "r²SCAN relaxation (16 atoms, 242 k-points, 3 steps): 21 s on 4 vCPUs (AMD EPYC).", "r²SCAN DFPT electron–phonon coupling with its ground state, Boltzmann resistivity and Eliashberg equations, stopped early after an imaginary phonon (16 atoms, 128 k-points, 16-point q-mesh): 28 min on 60 vCPUs (Intel Xeon).", "Together these used 28 vCPU-hours."]}}